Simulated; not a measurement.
{"material": "amorphous SiO₂/largely crystalline HfO₂ with an oxide layer of 75% Ti and 25% Eu", "family": "dipole layers between amorphous silica and largely crystalline hafnia", "design": {"dopant": "Eu", "codopant": "Ti", "share": 75}, "added_cations_1e14_per_cm2": {"Eu": 1.81, "Ti": 5.44}, "method": "Learned potentials made this structure. NEP89 quenched the two films, and PET-MAD relaxed them, and then, with every mass set to 25 u, melted the middle of the stack at 5000 K, held it at 3200 K for 4.5 ps, cooled it to 1400 K in 9 ps and then to 100 K, and relaxed it. r²SCAN in VASP at 420 eV (PAW, Γ point, dipole correction) then relaxed it for up to 12 steps, towards 0.12 eV/Å. Atoms tagged 0 stayed where the potentials put them, and those tagged 2 moved as one body. A threshold shift is the vacuum step of a blank, which is the same stack with a layer of HfO₂, less this stack's. The learned potential is poor for open 4f shells, so it melted Y in place of Eu, and only the DFT relaxation tells the two apart. There Eu is trivalent, with its 4f electrons held in the core, so their levels are left out of the gap. Our DFT code has no PAW file of Eu, Gd or Yb with 4f in the core, so VASP calculated these cells. The undoped ones are our DFT code's.", "check_against_measurements": "This method missed its check: for six elements, differences between mean shifts were 0.32 V off, where 0.25 was allowed and predicting no change gives 0.44. That supports a large change's direction, and not its size. The other quantities are unchecked. No measured shift was compared for Eu. Measured with Ti alone, in other stacks: about +0.25 V for 1 nm of its oxide (Maeng et al., Applied Physics Letters 96, 082905, 2010).", "limits": "There is no silicon channel, gate metal or fixed charge, and the layer was put at the interface by hand. The potentials have no explicit long-range electrostatics. PET-MAD's energies favour large dipoles more than r²SCAN's do, so it probably exaggerates differences between layers. The slab's free faces can set its gap. The melt's height is fixed by an assumed volume for each oxide, which the added thickness mostly repeats.", "note": "This is one small glass. Its step scatters from glass to glass by 0.6 to 1.2 V, depending on the layer, so only the mean of many is a prediction. A state's shares are of its weight inside VASP's PAW spheres, and another division would give other shares.", "zero_of_the_shifts": "The blank only adds HfO₂ to HfO₂, which should shift nothing, yet its vacuum step lies 0.26 ± 0.05 V from that of the stack with no layer, for an unknown cause. So the zero of these shifts is unsure by about that much, and those from the blank were mostly more negative than the measured ones. This layer's mean shift is negative from the blank and positive from the stack with no layer, so the calculation doesn't show which way it moves a threshold.", "threshold_shift_of_all_cells_V": {"mean": -0.197, "standard_error": 0.057, "cells": 125, "mean_from_the_stack_with_no_layer": 0.061}, "r2SCAN": {"vacuum_step_hafnia_less_silica_eV": -2.602, "slab_gap_eV": 2.719, "highest_filled_state_shares": {"Si": 0.02, "O": 0.98, "Hf": 0.0, "Ti": 0.0, "Eu": 0.0}, "lowest_empty_state_shares": {"Si": 0.0, "O": 0.08, "Hf": 0.04, "Ti": 0.87, "Eu": 0.01}, "threshold_shift_V": 1.206, "largest_force_left_eV_per_angstrom": 0.514, "dopants": {"Eu": {"effective_coordination_number": 4.94, "oxygen_bond_angstrom": 2.309, "share_of_its_oxygens_on_Si": 0.08, "share_of_its_oxygens_on_Hf": 0.67}, "Ti": {"effective_coordination_number": 4.25, "oxygen_bond_angstrom": 1.865, "share_of_its_oxygens_on_Si": 0.27, "share_of_its_oxygens_on_Hf": 0.5}}, "Si_O_Si_bridges": 44, "oxygens_on_one_Si": 8, "O_O_bonds": 0}, "structure_from_the_learned_potentials": {"cell_angstrom": [10.5, 10.5, 29.0], "elements": "Si O O Si O O O O O O O O O O Si O O O O Si O Si O Si O O O Si O O Si O Si Si O O O O O Si O O Si Si Si Si Si O O O O O O Si Si O O O Si Si Si Si O O O O O O Si Si O O O O Hf O O Hf Hf O O Hf O O O O O Hf Hf O O Hf Hf O O Hf O O O O O Hf O O O Hf Hf Hf O O Hf O O O Hf O O O O O O O O Hf O Hf Hf Hf Hf O O O O O O O O Hf Hf Hf Hf O O O O O O O O Ti Ti Ti O O Eu O O O Eu Ti O Ti O Ti O O O", "tags": "10011111001101001000000010101101100110010001010000011001001111001111100122122122222111111222112121112121222112121222112211221121211122121222111111111111111111111111111", "positions_angstrom": [[5.97, 4.816, 9.76], [6.033, 1.217, 6.382], [3.886, 8.082, 8.698], [0.193, 7.596, 13.831], [0.877, 2.628, 10.599], [0.765, 8.012, 12.373], [10.401, 0.639, 9.376], [7.466, 4.935, 10.508], [4.447, 2.524, 8.109], [1.002, 2.716, 5.345], [9.493, 6.487, 13.724], [7.819, 2.189, 11.43], [8.086, 0.843, 8.068], [1.52, 7.97, 9.872], [3.244, 1.565, 8.638], [6.092, 9.52, 7.914], [9.95, 8.925, 14.434], [9.304, 9.105, 8.117], [6.905, 5.936, 6.111], [1.547, 9.244, 5.949], [5.449, 5.414, 8.361], [9.769, 4.477, 8.578], [0.288, 3.91, 7.478], [2.596, 6.413, 6.072], [9.028, 0.072, 16.279], [10.462, 9.365, 5.67], [8.263, 10.229, 10.487], [6.982, 0.121, 7.084], [2.497, 4.765, 11.252], [6.208, 3.187, 9.603], [2.14, 1.703, 5.96], [0.505, 4.163, 12.682], [4.028, 4.754, 11.833], [4.805, 9.402, 8.885], [7.857, 9.764, 6.016], [8.901, 3.223, 9.175], [4.566, 3.208, 11.958], [8.753, 5.523, 7.888], [1.642, 5.239, 5.474], [3.607, 1.91, 11.792], [5.622, 3.816, 6.209], [9.032, 7.354, 6.053], [8.516, 5.862, 6.324], [8.426, 0.712, 11.805], [4.952, 2.414, 6.558], [0.536, 1.069, 10.808], [9.152, 8.893, 6.482], [4.192, 6.049, 6.053], [2.104, 0.169, 5.408], [2.278, 7.878, 5.367], [9.487, 4.816, 5.463], [3.161, 1.84, 10.215], [3.251, 8.57, 11.804], [5.515, 5.344, 6.725], [2.284, 7.912, 8.449], [4.325, 0.54, 12.214], [2.138, 6.531, 7.627], [2.01, 1.713, 7.596], [9.011, 10.422, 9.039], [1.738, 8.727, 11.298], [0.971, 4.172, 11.112], [7.7, 3.292, 10.253], [3.814, 0.082, 8.476], [1.738, 9.137, 7.553], [0.141, 4.97, 9.92], [10.002, 0.971, 12.047], [4.89, 5.496, 10.709], [7.912, 0.038, 13.175], [4.611, 9.464, 11.894], [0.465, 4.179, 5.888], [3.65, 2.209, 5.611], [5.315, 9.438, 10.422], [7.088, 10.138, 23.588], [1.84, 3.127, 23.606], [7.164, 8.402, 19.458], [1.84, 10.132, 23.594], [4.283, 6.624, 23.655], [1.975, 8.205, 19.412], [5.712, 3.127, 22.114], [9.527, 3.131, 23.652], [7.087, 3.134, 23.582], [0.467, 10.132, 22.122], [9.529, 6.634, 23.646], [8.349, 6.768, 19.837], [5.985, 1.378, 17.888], [8.474, 8.383, 17.926], [3.352, 1.576, 17.702], [4.718, 3.283, 17.979], [7.186, 5.038, 19.586], [1.84, 6.634, 23.604], [4.284, 3.122, 23.65], [0.469, 3.133, 22.131], [2.027, 4.803, 19.502], [3.293, 4.834, 17.751], [9.853, 4.882, 21.836], [4.63, 10.24, 18.039], [1.876, 8.38, 21.642], [0.654, 10.226, 19.976], [5.877, 10.186, 19.887], [4.965, 3.42, 16.025], [7.124, 8.381, 21.637], [9.712, 6.652, 18.355], [9.851, 8.383, 21.83], [3.224, 6.502, 19.817], [1.879, 4.884, 21.649], [8.382, 8.382, 23.219], [3.132, 1.374, 23.227], [7.213, 1.276, 19.594], [2.891, 4.421, 14.768], [7.126, 4.89, 21.633], [1.975, 1.43, 19.504], [4.283, 10.124, 23.652], [8.875, 4.564, 18.778], [9.529, 10.132, 23.645], [8.379, 1.382, 23.216], [7.123, 1.383, 21.63], [0.782, 3.064, 19.879], [5.863, 6.739, 19.925], [9.852, 1.385, 21.832], [4.596, 1.375, 21.831], [3.15, 9.999, 19.316], [3.329, 3.119, 19.629], [4.601, 4.878, 21.839], [3.132, 8.374, 23.228], [6.238, 3.124, 19.893], [4.49, 6.599, 18.189], [8.379, 4.882, 23.219], [9.769, 10.05, 18.256], [5.714, 10.128, 22.12], [4.458, 6.428, 15.926], [0.909, 0.85, 17.714], [5.879, 4.986, 18.058], [1.876, 1.387, 21.642], [4.6, 8.376, 21.837], [4.443, 5.468, 13.211], [7.089, 6.633, 23.598], [8.619, 1.63, 18.206], [0.47, 6.633, 22.127], [5.718, 6.628, 22.125], [3.135, 4.875, 23.232], [1.988, 5.668, 16.099], [3.675, 9.975, 16.233], [0.647, 6.588, 19.998], [6.603, 10.424, 15.594], [1.564, 10.343, 11.133], [0.582, 4.248, 15.494], [7.43, 7.988, 15.045], [1.32, 7.072, 14.883], [2.83, 7.601, 17.639], [4.945, 4.926, 14.909], [8.304, 9.646, 14.74], [1.544, 3.385, 14.038], [8.991, 5.891, 16.552], [1.636, 1.799, 15.212], [9.701, 3.59, 17.044], [6.766, 5.24, 14.7], [8.104, 2.729, 15.803], [5.401, 8.853, 13.129], [5.231, 8.589, 15.151], [8.183, 6.289, 14.965], [5.584, 8.431, 17.891], [2.258, 0.768, 16.413], [0.822, 5.293, 17.834], [7.541, 1.272, 16.513], [2.388, 2.24, 12.805], [8.404, 10.096, 19.772], [0.423, 8.366, 18.104]]}, "structure_after_r2SCAN": {"cell_angstrom": [10.5, 10.5, 29.0], "elements": "Si O O Si O O O O O O O O O O Si O O O O Si O Si O Si O O O Si O O Si O Si Si O O O O O Si O O Si Si Si Si Si O O O O O O Si Si O O O Si Si Si Si O O O O O O Si Si O O O O Hf O O Hf Hf O O Hf O O O O O Hf Hf O O Hf Hf O O Hf O O O O O Hf O O O Hf Hf Hf O O Hf O O O Hf O O O O O O O O Hf O Hf Hf Hf Hf O O O O O O O O Hf Hf Hf Hf O O O O O O O O Ti Ti Ti O O Eu O O O Eu Ti O Ti O Ti O O O", "tags": "10011111001101001000000010101101100110010001010000011001001111001111100122122122222111111222112121112121222112121222112211221121211122121222111111111111111111111111111", "positions_angstrom": [[5.886, 4.841, 9.791], [6.033, 1.217, 6.382], [3.886, 8.082, 8.698], [-0.273, 7.641, 13.704], [0.838, 2.631, 10.465], [0.556, 8.108, 12.373], [10.394, 0.616, 9.354], [7.389, 4.998, 10.503], [4.447, 2.524, 8.109], [1.002, 2.716, 5.345], [8.996, 6.58, 13.465], [7.798, 2.283, 11.43], [8.086, 0.843, 8.068], [1.555, 7.975, 9.908], [3.244, 1.565, 8.638], [6.092, 9.52, 7.914], [9.474, 8.947, 14.353], [9.304, 9.105, 8.117], [6.905, 5.936, 6.111], [1.547, 9.244, 5.949], [5.449, 5.414, 8.361], [9.769, 4.477, 8.578], [0.288, 3.91, 7.478], [2.596, 6.413, 6.072], [8.268, 0.069, 16.152], [10.462, 9.365, 5.67], [8.234, 10.277, 10.472], [6.982, 0.121, 7.084], [2.339, 4.769, 11.212], [6.127, 3.209, 9.674], [2.14, 1.703, 5.96], [0.198, 4.082, 12.509], [3.827, 4.801, 11.849], [4.805, 9.402, 8.885], [7.857, 9.764, 6.016], [8.857, 3.257, 9.185], [4.371, 3.273, 12.119], [8.753, 5.523, 7.888], [1.642, 5.239, 5.474], [3.515, 1.922, 11.811], [5.622, 3.816, 6.209], [9.032, 7.354, 6.053], [8.516, 5.862, 6.324], [8.364, 0.795, 11.758], [4.952, 2.414, 6.558], [0.505, 1.082, 10.775], [9.152, 8.893, 6.482], [4.192, 6.049, 6.053], [2.104, 0.169, 5.408], [2.278, 7.878, 5.367], [9.487, 4.816, 5.463], [3.165, 1.867, 10.22], [3.143, 8.633, 11.967], [5.515, 5.344, 6.725], [2.284, 7.912, 8.449], [4.26, 0.568, 12.256], [2.138, 6.531, 7.627], [2.01, 1.713, 7.596], [9.0, 10.416, 9.026], [1.646, 8.749, 11.339], [0.852, 4.157, 11.014], [7.648, 3.362, 10.248], [3.814, 0.082, 8.476], [1.738, 9.137, 7.553], [0.087, 5.038, 9.881], [9.951, 1.025, 12.013], [4.785, 5.474, 10.759], [7.697, 0.193, 13.084], [4.552, 9.497, 11.893], [0.465, 4.179, 5.888], [3.65, 2.209, 5.611], [5.242, 9.465, 10.433], [6.11, 10.146, 23.382], [0.862, 3.135, 23.399], [6.339, 8.4, 19.272], [0.862, 10.14, 23.387], [3.305, 6.632, 23.448], [1.096, 8.338, 19.326], [4.734, 3.135, 21.908], [8.549, 3.139, 23.445], [6.109, 3.143, 23.375], [-0.511, 10.141, 21.915], [8.551, 6.642, 23.439], [7.453, 6.737, 19.616], [5.103, 1.238, 17.683], [7.745, 8.37, 17.799], [2.49, 1.565, 17.551], [3.881, 3.239, 17.841], [6.323, 5.037, 19.388], [0.862, 6.642, 23.398], [3.305, 3.13, 23.443], [-0.509, 3.142, 21.924], [1.139, 4.824, 19.31], [2.46, 4.868, 17.549], [8.874, 4.89, 21.63], [3.645, 10.035, 17.978], [0.898, 8.388, 21.436], [-0.284, 10.199, 19.796], [4.943, 10.138, 19.738], [4.303, 3.39, 15.947], [6.146, 8.39, 21.43], [8.898, 6.648, 18.154], [8.873, 8.391, 21.624], [2.262, 6.524, 19.539], [0.901, 4.893, 21.442], [7.404, 8.39, 23.012], [2.154, 1.383, 23.021], [6.273, 1.231, 19.381], [2.303, 4.296, 14.614], [6.148, 4.898, 21.426], [1.101, 1.479, 19.303], [3.305, 10.133, 23.446], [7.973, 4.602, 18.487], [8.551, 10.14, 23.438], [7.401, 1.39, 23.01], [6.145, 1.391, 21.424], [-0.156, 3.105, 19.675], [4.951, 6.747, 19.756], [8.873, 1.394, 21.626], [3.618, 1.384, 21.624], [2.228, 10.206, 19.393], [2.405, 3.156, 19.441], [3.623, 4.886, 21.633], [2.154, 8.382, 23.021], [5.305, 3.098, 19.648], [3.689, 6.65, 18.044], [7.401, 4.89, 23.013], [8.928, 10.046, 18.104], [4.736, 10.136, 21.913], [3.762, 6.468, 15.901], [0.049, 0.905, 17.54], [5.002, 5.001, 17.924], [0.898, 1.395, 21.436], [3.622, 8.384, 21.63], [3.95, 5.63, 13.222], [6.111, 6.642, 23.392], [7.747, 1.582, 18.069], [-0.508, 6.641, 21.921], [4.74, 6.636, 21.918], [2.157, 4.884, 23.026], [1.154, 5.366, 15.859], [2.97, 10.043, 15.994], [-0.271, 6.616, 19.816], [5.946, 10.432, 15.26], [1.525, 10.364, 11.13], [-0.053, 3.937, 15.323], [6.924, 7.972, 15.005], [0.742, 6.973, 14.808], [2.478, 8.305, 17.837], [4.356, 4.962, 14.913], [7.761, 9.645, 14.572], [1.079, 3.148, 13.834], [8.451, 5.94, 16.281], [0.904, 1.5, 14.87], [8.975, 3.375, 16.963], [6.152, 5.268, 14.677], [7.308, 2.703, 15.665], [5.432, 8.833, 13.032], [4.652, 8.561, 14.98], [7.644, 6.311, 14.715], [4.967, 8.435, 17.688], [1.473, 0.656, 16.233], [0.02, 5.288, 17.65], [6.665, 1.234, 16.32], [2.18, 2.168, 12.708], [7.483, 10.089, 19.582], [-0.3, 8.377, 17.892]]}, "run_times": ["melt and quench of 2 cells with the learned potential PET-MAD, 64 runs (167 atoms): 2,162 to 5,588 s each on 4 vCPUs (AMD EPYC, Intel Xeon).", "r²SCAN relaxation in VASP, 128 runs (167 atoms): 905 to 18,581 s each on 16 vCPUs (AMD EPYC, Intel Xeon).", "HSE06 single point in VASP, 4 runs (167 atoms): 1,545 to 2,309 s each on 16 vCPUs (AMD EPYC)."]}